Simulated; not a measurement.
{"formula": "CuNiSe2", "space_group": "P-1", "property": "plasma frequency and Fermi velocity", "method": {"name": "r²SCAN", "program": "The DFT code and BoltzTraP2 26.3.1", "known_error": "In our tests on 28 metals, its plasma frequencies missed the measured ones by 13% in the median and were mostly too high, most of all in the magnets Fe and FeSn, at 1.7 and 2.6 times the measured."}, "notes": ["BoltzTraP2 interpolated the bands from 1094 irreducible k-points. The sums over the Fermi surface are at 300 K, without spin–orbit coupling. The plasma frequency is Drude's, unscreened. All electrons are taken to have one mean free path λ, which isn't calculated. Correlations that make electrons heavier are left out.", "These are the figures of the magnetic order that is given, and can change much with that order.", "The remaining notes are on the crystal's structure and ground state.", "Without a U, r²SCAN can turn an insulating sulfide or selenide with moments into a metal, as r²SCAN did GaV₄S₈ in our tests, though most such metals had no gap in HSE06 either."], "caution": "The crystal's structure or ground state is in some doubt; see the notes after the results.", "values": {"plasma_frequency_eV": 1.93, "rms_fermi_velocity_1e5_m_per_s": 2.7, "resistivity_times_mean_free_path_1e-16_ohm_m2": 38.4, "lowest_plasma_frequency_eV": 1.55, "highest_plasma_frequency_eV": 2.29, "resistivity_times_mean_free_path_along_best_axis_1e-16_ohm_m2": 29.8, "resistivity_times_mean_free_path_along_worst_axis_1e-16_ohm_m2": 51.7}, "structure": {"cell": {"a": 3.974, "b": 6.114, "c": 6.201, "alpha": 102.29, "beta": 95.37, "gamma": 99.6}, "sites": [["Cu", "2i", 0.0029, 0.12, 0.203], ["Ni", "2i", 0.3307, 0.5304, 0.2342], ["Se", "2i", 0.1275, 0.2844, 0.8735], ["Se", "2i", 0.4317, 0.7419, 0.6079]], "relaxed_in": "r²SCAN", "starting_structure": "a calculated one from the Alexandria database"}, "ground_state": {"method": "r²SCAN", "program": "dft", "energy_above_hull_meV_per_atom": 33, "magnetic_order": "antiferromagnetic"}, "notes_on_the_results": {"notes": ["The plasma frequency is 2.29 eV at 23° from [1−11], 1.89 at 7° from [011] and 1.55 at 23° from [11−1], with a root mean square of 1.93. On their own k-mesh, these sums have 0.35 states per eV and atom at the Fermi level.", "The resistivity times λ is 29.8 × 10⁻¹⁶ Ω m² at 23° from [1−11], 39.6 at 14° from [011] and 51.7 at 22° from [11−1], with a harmonic mean of 38.4.", "The remaining notes are on the crystal's structure and ground state.", "DFT often gives a metal weak moments that the real one lacks, so this one's may not be real."]}, "run_times": {"this_property": ["r²SCAN single point with band energies, 8 runs (16 atoms, 336 k-points, spin-polarised): from 76 s (bands at 148 k-points) to 2.4 min (bands at 364 k-points) on 16 vCPUs (AMD EPYC), summing to 16 min.", "BoltzTraP2, band interpolation and Boltzmann transport, 3 runs (16 atoms, 14 bands): from 5 s (402 irreducible k-points) to 8 s (1,094 irreducible k-points) on 4 vCPUs, summing to 19 s.", "Together these used 4.2 vCPU-hours."]}}